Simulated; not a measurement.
{"formula": "MgGa2O4", "space_group": "R3m", "property": "electronic permittivity and Born charges", "method": {"name": "HSE06 perturbation theory, with the ions held, on the structure from r²SCAN", "program": "dft", "known_error": "In our tests of HSE06 on 19 crystals without moments, the electronic permittivity was typically 2% from the measured one, and at worst 35% too low."}, "notes": ["The indices and the reflectance, at normal incidence, hold well below the gap and above the vibrations, and the polarisability is by Clausius and Mossotti's relation. A single permittivity is a mean over directions, and the single index and the reflectance follow from the mean electronic permittivity. The principal indices are listed lowest first, and the birefringence is their spread.", "Tensors have x along a and y in the plane of a and b, and a Born tensor is that of the atom at its site's listed position, with a row for each direction of the field. An element's sites are numbered in the structure's order.", "The structure's stability wasn't tested in HSE06.", "The remaining notes are on the crystal's structure and ground state.", "The gap in r²SCAN is typically 20 to 30% too narrow, by our tests."], "caution": "Some of these results are doubtful; see the notes after them.", "values": {"electronic_permittivity": 3.42, "refractive_index": 1.85, "principal_refractive_indices": [1.825, 1.861, 1.861], "birefringence": 0.036, "reflectance_below_the_gap": 0.089, "electronic_polarisability_Å3_per_formula_unit": 7.64, "electronic_permittivity_tensor": [[3.46, 0, 0], [0, 3.46, 0], [0, 0, 3.33]], "born_charges_e": [{"site": "Mg1", "mean": 1.99, "tensor": [[1.83, 0, 0], [0, 1.83, 0], [0, 0, 2.33]]}, {"site": "Mg2", "mean": 2.07, "tensor": [[2.0, 0, 0], [0, 2.0, 0], [0, 0, 2.19]]}, {"site": "Ga1", "mean": 3.06, "tensor": [[2.94, 0, 0], [0, 2.94, 0], [0, 0, 3.29]]}, {"site": "Ga2", "mean": 3.11, "tensor": [[3.39, -0.13, -0.11], [-0.13, 3.24, 0.06], [-0.06, 0.04, 2.69]]}, {"site": "O1", "mean": -2.03, "tensor": [[-2.03, 0, 0], [0, -2.03, 0], [0, 0, -2.02]]}, {"site": "O2", "mean": -2.27, "tensor": [[-2.04, 0, 0], [0, -2.04, 0], [0, 0, -2.73]]}, {"site": "O3", "mean": -1.93, "tensor": [[-1.95, -0.06, 0.14], [-0.06, -2.02, -0.08], [0.16, -0.09, -1.81]]}, {"site": "O4", "mean": -2.12, "tensor": [[-2.31, 0.14, 0.33], [0.14, -2.15, -0.19], [0.35, -0.2, -1.9]]}]}, "measured": ["Measured on MgGa2O4 (spinel, Fd-3m): refractive index 1.869 (single crystal, at 800 nm, ellipsometry).", "Measured on MgGa2O4 (spinel, Fd-3m): refractive index 2 (single crystal, at 300 nm, ellipsometry)."], "structure": {"cell": {"a": 5.879, "c": 14.365}, "sites": [["Mg", "3a", 0, 0, 0], ["Mg", "3a", 0, 0, 0.377], ["Ga", "3a", 0, 0, 0.6184], ["Ga", "9b", 0.1707, 0.8293, 0.8304], ["O", "3a", 0, 0, 0.2402], ["O", "3a", 0, 0, 0.7531], ["O", "9b", 0.1544, 0.8456, 0.0893], ["O", "9b", 0.1753, 0.8247, 0.5762]], "relaxed_in": "r²SCAN", "starting_structure": "a calculated one from the Materials Project"}, "ground_state": {"method": "r²SCAN", "program": "dft", "energy_above_hull_meV_per_atom": 33, "magnetic_order": "none"}, "notes_on_the_results": {"notes": ["Those differ slightly, which adds to the error of any difference between the runs, and can by itself fail a check.", "The field's first k-mesh was too coarse, so HSE06's response is from a finer one.", "The remaining notes are on the crystal's structure and ground state.", "The crystal lies 33 meV per atom above another structure of this formula, one from OQMD in space group P4_122."]}, "run_times": {"this_property": ["HSE06 single point (14 atoms, 16 k-points): 8 s on 16 vCPUs (Intel Xeon).", "HSE06 DFPT permittivity and Born charges with their ground state (14 atoms, 16 k-points): 1.7 min on 16 vCPUs (Intel Xeon).", "HSE06 DFPT permittivity and Born charges with their ground state (14 atoms, 4×4×4 k-mesh, further k-points of its own for the field's response): 53 s on 16 vCPUs (Intel Xeon).", "Together these used 43 vCPU-minutes."]}}